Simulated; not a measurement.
{"formula": "AgCuAl2O4", "space_group": "P-6m2", "property": "point defect", "of": {"defect": "Si on Al's site"}, "method": {"name": "HSE06 supercell at one k-point, with the atoms held where r²SCAN left them after a search in PBEsol, and corrected for its size", "program": "VASP 6.6.1, with our DFT code for the band gap and the permittivities, and pydefect 0.10.1 for the correction", "known_error": "Twenty donors' levels were 0.13 eV from measured ones on average, but the eight deeper than 0.1 eV were 0.3 off and the worst 1.2."}, "notes": ["Charges from +1 to −1 were calculated, in a supercell of 96 atoms whose images lie 9.9 Å apart. There, at one mean-value k-point, away from Γ, VASP relaxed eight defect structures with PBEsol, and then, with r²SCAN, the best at each charge that the defect held. A relaxation stops, often at its first step in the second functional, once it is predicted to gain under 4 meV more in the first or 8 meV in the second, and that gain is counted. One that runs out of steps may have up to 50 meV left. The size correction (after Kumagai and Oba) uses a static permittivity of 7.4 to 10.7 by axis.", "Only the nearest neighbours are listed, so longer bonds may be left out.", "The remaining notes are on the crystal's structure and ground state.", "r²SCAN binds monovalent Cu in oxides too weakly against divalent Cu and the metal, by about 0.1 eV for each Cu atom in our test against measurement. So it makes Cu₂O unstable against CuO and Cu, though the real one is stable.", "r²SCAN puts Cu's and Ag's filled d levels too high, so such a compound's gap is typically 0.8 to 1.5 eV too narrow, and can close."], "caution": "Some of these results are doubtful; see the notes after them.", "values": {"host_band_gap_eV": 2.34, "stable_charges": [1, 0], "transition_levels": [{"charges": "+1/0", "above_valence_band_eV": null, "below_conduction_band_eV": null}]}, "structure": {"cell": {"a": 2.864, "c": 11.775}, "sites": [["Ag", "1a", 0, 0, 0], ["Cu", "1d", "1/3", "2/3", 0.5], ["Al", "2i", "2/3", "1/3", 0.2606], ["O", "2g", 0, 0, 0.1794], ["O", "2h", "1/3", "2/3", 0.3421]], "relaxed_in": "r²SCAN", "starting_structure": "a calculated one from the Open Quantum Materials Database"}, "ground_state": {"method": "r²SCAN", "program": "our DFT code", "energy_above_hull_meV_per_atom": 27, "magnetic_order": "none"}, "notes_on_the_results": {"notes": ["VASP then ran HSE06 on two of the defect's structures and on the perfect cell, with the atoms held. Those are the states that were stable in r²SCAN or might become so, and the hybrid hasn't tested any other charge. The valence-band top is the perfect cell's highest level, moved by r²SCAN's step from its k-point to the true top, and the gap of 2.3 eV is HSE06's by our DFT code.", "A carrier is widely spread in the hybrid. In so small a cell its exchange with itself and the size correction then make its level too deep, so that isn't settled.", "As the Fermi level rises through the gap, the defect's charge goes from +1 to 0. (+1/0) isn't settled, and came out 2.16 eV above the valence-band top and 0.18 eV below the conduction-band bottom. No negative state was found to be stable in the gap.", "Counting from the valence-band top, the study from r²SCAN's energies, in the same gap, has (+1/0) not settled.", "At a charge of +1, it has 6 O at 1.81 Å, where Al had 6 O at 1.91 Å. At a charge of 0, with one unpaired electron, it has 6 O at 1.81 Å, where Al had 6 O at 1.91 Å.", "At a charge of 0 a carrier has a wide orbital, which in so small a cell gains up to 0.13 eV too much by exchange with itself, so it may be bound that much less. At a charge of 0 the structure wasn't relaxed in the hybrid, and may spread the electron too far in so polar a crystal, so its level may be deeper.", "At a charge of −1 the extra electrons spread widely from each of the search's usual starting structures that settled in PBEsol, whose conduction band lies too low. So four distorted starting structures were relaxed again at a k-point where that band lies 0.32 eV higher. None gave a settled structure with those electrons localised in the gap. A DX centre isn't ruled out."]}, "run_times": {"this_property": ["Our DFT code, r²SCAN single point (8 atoms, 128 k-points): 7 s on 4 vCPUs (AMD EPYC).", "Our DFT code, HSE06 single point with band energies (8 atoms, 300 k-points, bands at 4 k-points): 55 s on 16 vCPUs (AMD EPYC).", "Our DFT code, r²SCAN single point with band energies (8 atoms, 300 k-points, bands at 4 k-points): 6 s on 4 vCPUs (AMD EPYC).", "Our DFT code, r²SCAN DFPT Γ-point phonons, permittivity and Born charges with their ground state (8 atoms, 300 k-points, further k-points of its own for the field's response): 18 s on 16 vCPUs (AMD EPYC).", "pydefect, finite-size charge corrections, 11 runs: 2 to 3 s each on 4 vCPUs (AMD EPYC), summing to 28 s.", "Its runs, timed or not, include those on the perfect crystal, and the semilocal search for the defect's structures."]}}